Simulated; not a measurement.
{"formula": "RhPtZn", "space_group": "Cm", "property": "Bader charges", "method": {"name": "r²SCAN, with Bader's analysis of the density", "program": "our DFT code", "known_error": "In our tests on over 100 crystals, our DFT code's and VASP's mean charges of an element differed by 0.01 e in the median, and by about 0.3 e at most, in perchlorates, where our DFT code's match a calculation with all the electrons."}, "notes": ["Sites are numbered by element in the order of the structure's list, and are given only where an element's atoms differ by 0.05 e or more.", "A Bader charge is not an oxidation state: in a salt it's usually smaller, and in an alloy it also counts how the atoms share the space.", "Our own script averages the atoms' charges, and gives any maximum of the density on a bond between two like atoms of a non-metal or metalloid to those atoms.", "Electrons between the atoms, as in an electride, count as an atom's unless the density has a maximum there.", "The values leave out spin–orbit coupling."], "values": {"mean_charges_e": {"Rh": -0.09, "Pt": -0.49, "Zn": 0.59}, "charges_of_unlike_sites_e": {"Rh1": 0.02, "Rh2": -0.21, "Pt1": -0.45, "Pt2": -0.54}, "mean_basin_volumes_Å3": {"Rh": 14.7, "Pt": 17.1, "Zn": 10.7}}, "structure": {"cell": {"a": 14.029, "b": 2.749, "c": 4.635, "beta": 108.21}, "sites": [["Rh", "2a", 0, 0, 0], ["Rh", "2a", 0.3329, 0, 0.7005], ["Pt", "2a", 0.5001, 0, 0.5007], ["Pt", "2a", 0.6742, 0, 0.3216], ["Zn", "2a", 0.1637, 0, 0.8194], ["Zn", "2a", 0.8392, 0, 0.1914]], "relaxed_in": "r²SCAN", "starting_structure": "a calculated one from the Alexandria database"}, "ground_state": {"method": "r²SCAN", "program": "our DFT code", "energy_above_hull_meV_per_atom": 78, "magnetic_order": "none"}, "run_times": {"this_property": ["Our DFT code, r²SCAN single point with Bader charges (6 atoms, 972 k-points): 2.5 min on 4 vCPUs (Intel Xeon)."]}}